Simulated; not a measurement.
{"material": "rutile TiO₂ with 1 Ge for Ti in 8 formula units, as a (110) film at 0% biaxial strain", "wanted": "its permittivity, soft modes and gap, as a capacitor's dielectric", "series": ["rutile TiO₂ with 1 M for Ti in 8 formula units, as a (110) film at 0% biaxial strain: M changes", "rutile TiO₂ with 1 Ge for Ti in 8 formula units, as a (110) film under biaxial strain: the strain changes", "rutile TiO₂ with 1 Ge for Ti in 8 formula units, as a (hkl) film at 0% biaxial strain: the film's plane changes"], "method": "Plane-wave PAW DFT in VASP 6.6.1 (a patched build, r10), at 0 K and without spin, in a neutral periodic cell, Ti₇GeO₁₆. It has a cutoff of 600 eV, mostly the GW potentials, a correction for Pulay stress, and 16 k-points, moved a quarter of a step off Γ. The learned potential PET-MAD searched for distortions from 33 shaken starts, and PBEsol relaxed its lowest 2 minima and went on from the lowest. Each functional relaxed the atoms and the lattice itself, and went on downhill wherever a vibration at Γ was unstable, alone or with a strain, whose stiffness was taken from the learned potential. So only distortions with this cell's period were tried. The film is a bulk cell with no surfaces, which can stretch and shear out of its plane. Its strain is counted from the stress-free cell's lattice in the same functional, with the shear that its dopants' order gives it, and is positive in tension. Force constants are by central differences: along all 69 directions in PBEsol, and along the soft and polar ones (12 in r²SCAN+rVV10 and 15 in the LDA) in the others, with PBEsol's between the rest. Optical permittivities and Born charges are by perturbation theory, which VASP doesn't have for meta-GGAs. So each permittivity that is labelled r²SCAN+rVV10 has that functional's structure and forces, but PBEsol's optical part and Born charges on that structure. For fields of 1 MV/cm, the atoms are relaxed at fixed strain under the field's forces on their zero-field Born charges, with the symmetry that the field leaves. Gaps are on a finer mesh through Γ. A hybrid's is for the r²SCAN+rVV10 structure, as PBEsol's gap there plus the hybrid's change from it on a coarse mesh. The dielectric-dependent hybrid is PBE0 with its share of exact exchange set to 1 over PBEsol's mean optical permittivity there. In r²SCAN+rVV10 the force on an atom of Ge has a numerical ripple as it crosses the real-space grid. That was measured by sliding the whole crystal rigidly, at one k-point, and taken off the force constants, though some of it remains in the structure and in the values in a field. ", "definitions": "Permittivities are relative and at fixed strain, for one domain with classical ions at 0 K, and have no part from moving walls, hopping defects or carriers. a, b and c are the conventional axes of the ideal rutile structure, as this cell deforms them. Where it shears them, values along a, b and c are along the three perpendicular directions that lie nearest to them. A mean is a third of the trace. A numerical range is for every force constant being 0.1 eV/Å² stiffer or softer, and a permittivity is given as over a value where a direction that carries a dipole is too flat to resolve. The permittivity between two fields is the change in electric displacement over the change in field, each applied to the relaxed cell. An axis's soft mode is the lowest transverse vibration that gives at least a tenth of the ions' permittivity along it, or else the one that gives most. Where several give about a tenth, a slight change in the forces can change which that is. Even with no strain, a film's plane can split equal vibrations, and so their share. A negative frequency is an imaginary one. A polar distortion is one that allows a polarisation which the ions on their ideal sites wouldn't, and may be only a dopant's off-centring. Shifts are from the nearest ideal sites, less the anions' mean shift. Their polarisation has no part from the electrons, and includes that of the atoms that move around a dopant or vacancy, which isn't ferroelectricity. Space groups hold within 0.012 Å, and coordinations are Hoppe's effective ones. A cell's framework is the bonds of the cations on Ti's sites, up to 1.3 times each one's mean length. The cell counts as its phase while it keeps most of the ideal framework's bonds, gains few others, and keeps roughly its shape, so it may be tilted, distorted, or rebuilt around a dopant.", "known_errors": ["Against measurements, where the first method is judged by marks that were set beforehand. In these checks alone, a cell with any polar distortion counts as having a 1/ε of 0, since none of the measured crystals is ferroelectric.", "1/ε of rutile, anatase, SnO₂ and GeO₂ at room temperature, in r²SCAN+rVV10, PBEsol and the LDA: 7 values are off by a mean 27%, 31% and 21%, or with signs −23%, −31% and −19% (mark 20%). That misses.", "1/ε of rutile, titanates and BaZrO₃ under 50 K, in r²SCAN+rVV10, PBEsol and the LDA: 6 values are off by a mean 32%, 49% and 31%, or with signs −27%, −49% and −2.7% (mark 20%). That misses.", "1/ε between undoped oxides or their axes, in r²SCAN+rVV10, PBEsol and the LDA: 20 changes are off by 23%, 24% and 26% of their mean size (mark 50%); the sign is right in 20, 20 and 20 of 20 (mark 80%). That passes. Scored again afterwards, with each polar cell's own permittivity: 20 changes are off by 24%, 26% and 26% of their mean size; the sign is right in 20, 19 and 20 of 20.", "1/ε with doping or alloying, in rutile, perovskites and MgO, where Al in rutile has only a sign, in r²SCAN+rVV10, PBEsol and the LDA: 7 changes are off by 132%, 122% and 136% of their mean size (mark 50%); the sign is right in 8, 5 and 7 of 10 (mark 80%). That misses. Scored again afterwards, with each polar cell's own permittivity: 7 changes are off by 62%, 72% and 63% of their mean size; the sign is right in 8, 6 and 7 of 10.", "Anatase's soft mode under strain, with no measurement on strained rutile, in r²SCAN+rVV10, PBEsol and the LDA: 3 changes are off by 113%, 121% and 62% of their mean size (mark 50%); the sign is right in 3, 3 and 3 of 3 (mark 100%). That misses.", "SrTiO₃'s permittivity between ±1 MV/cm at room temperature, from a fit that is probably extrapolated, and which of two directions in rutile a field lowers more, in r²SCAN+rVV10, PBEsol and the LDA: 1 value is off by 39%, 54% and 17%, or with signs 39%, 54% and 17% (mark 30%); the sign is right in 1, 1 and 1 of 1 (mark 100%). That misses.", "Undoped oxides' soft modes at room temperature, in r²SCAN+rVV10, PBEsol and the LDA: 11 values are off by a mean 17%, 27% and 15%, or with signs −14%, −27% and −9% (mark 15%). That misses.", "Lattice constants from rutile to RuO₂, IrO₂ and SnO₂, in r²SCAN+rVV10, PBEsol and the LDA: 6 changes are off by 10%, 17% and 16% of their mean size (mark 20%); the sign is right in 6, 6 and 6 of 6 (mark 100%). That passes.", "Undoped oxides' lattice constants at room temperature, in r²SCAN+rVV10, PBEsol and the LDA: 12 values are off by a mean 0.2%, 0.3% and 1.2%, or with signs −0.2%, −0.3% and −1.2% (mark 0.5%). That passes.", "Undoped oxides' optical permittivity, which for the first method is PBEsol's on its structure, in r²SCAN+rVV10, PBEsol and the LDA: 7 values are off by a mean 15%, 16% and 15%, or with signs 15%, 16% and 15% (mark 10%). That misses.", "Undoped oxides' gaps, mostly optical ones, in HSE06, the dielectric-dependent hybrid, r²SCAN+rVV10, PBEsol and the LDA: 18 values are off by a mean 8%, 6%, 29%, 42% and 40%, or with signs −2.6%, 3.0%, −29%, −42% and −40% (mark 10%); 11 changes are off by 38%, 20%, 38%, 48% and 43% of their mean size (mark 50%); the sign is right in 10, 11, 10, 9 and 10 of 11 (mark 80%). That passes.", "Undoped rutile TiO₂ is much too soft here. Its permittivity in r²SCAN+rVV10 is about 270 along a and 440 along c, against a measured 90 and 167 at room temperature, and 115 and 251 at 4 K (Samara and Peercy). So it probably turns polar too readily with strain or dopants. In PBEsol even the stress-free crystal distorts, by its vibration at (½, ½, ¼), which the real one doesn't.", "A ferroelectric cell's permittivity is that of one frozen domain. So a dopant or strain that makes it more polar can lower it here, and yet raise it at room temperature, by bringing the Curie point nearer. No such permittivity has a check against measurements.", "A finer k-mesh moved a soft mode's force constant by up to 0.1 eV/Å² in rutile, anatase and SrTiO₃, which is about 3% of a permittivity of 100, and 30% of one of 1,000. Equivalent axes can differ by as much. Four cases were repeated whole on finer meshes, which moved their gaps by under 1%.", "In the first 63 repeats in Quantum ESPRESSO, with other potentials, PBEsol's 1/ε differed by a median 3%. Soft crystals differed more: KTaO₃'s permittivity was about 330 here and 2,500 there, and BaO's 109 and 75.", "A doped cell is one arrangement, and not an average over them. So the arrangement, and the cell's shape, can decide the sign of a change, and of a trend with the share.", "The learned potential slightly favours polar forms. Of the first 135 cells that were searched again from another seed, two ended lower, by 1 and 4 meV per formula unit. "], "doubts": ["Some of these results are doubtful; see the notes after them."], "static_permittivity_normal_to_the_film": {"r²SCAN+rVV10": 115, "PBEsol": 98.4, "LDA": 129}, "static_permittivity_along_a_b_c": {"r²SCAN+rVV10": [126, 126, 153], "PBEsol": [141, 141, 202], "LDA": [127, 127, 151]}, "mean_static_permittivity": {"r²SCAN+rVV10": 135, "PBEsol": 162, "LDA": 135}, "principal_static_permittivities": {"r²SCAN+rVV10": [115, 137, 153], "PBEsol": [98.4, 185, 202], "LDA": [124, 129, 151]}, "optical_permittivity_along_a_b_c": {"PBEsol on the r²SCAN+rVV10 structure": [6.88, 6.88, 8.2], "PBEsol": [6.76, 6.76, 8.14], "LDA": [6.93, 6.93, 8.23]}, "normal to the film": {"static_permittivity's_numerical_range": {"r²SCAN+rVV10": [111, 120], "PBEsol": [94.6, 103], "LDA": [124, 136]}, "permittivity_between_fields_of_±1_MV_per_cm": {"r²SCAN+rVV10": 216, "PBEsol": 114, "LDA": 197}, "polarisation_gained_in_each_field_uC_per_cm2": {"r²SCAN+rVV10": [19.0, 19.0], "PBEsol": [10.01, 10.01], "LDA": [17.35, 17.35]}, "energy_stored_in_each_field_J_per_cm3": {"r²SCAN+rVV10": [8.83, 8.83], "PBEsol": [5.44, 5.44], "LDA": [6.81, 6.81]}}, "soft_mode_along_a_b_c_per_cm": {"r²SCAN+rVV10": [80, 80, 108], "PBEsol": [67, 67, 96], "LDA": [83, 83, 111]}, "its_share_of_the_ions'_permittivity": {"r²SCAN+rVV10": [0.23, 0.23, 0.45], "PBEsol": [0.34, 0.34, 0.57], "LDA": [0.18, 0.18, 0.39]}, "the_cell's_lowest_and_highest_optical_vibration_per_cm": {"PBEsol": [56, 798]}, "gap_eV": {"r²SCAN+rVV10": 2.23, "PBEsol": 1.87, "LDA": 1.8, "HSE06": 3.46, "dielectric-dependent hybrid": 3.13}, "dielectric-dependent_hybrid's_share_of_exact_exchange": 0.137, "space_group": {"r²SCAN+rVV10": "C2/m", "PBEsol": "C2/m", "LDA": "C2/m"}, "a_b_c_A": {"r²SCAN+rVV10": [4.564, 4.564, 2.945], "PBEsol": [4.576, 4.576, 2.936], "LDA": [4.533, 4.533, 2.916]}, "angles_deg": {"r²SCAN+rVV10": [90.0, 90.0, 89.8], "PBEsol": [90.0, 90.0, 89.7], "LDA": [90.0, 90.0, 89.9]}, "volume_per_formula_unit_A3": {"r²SCAN+rVV10": 30.67, "PBEsol": 30.74, "LDA": 29.95}, "mean_polar_shift_of_Ti_along_a_b_c_A": {"r²SCAN+rVV10": [0.0, 0.0, 0.0], "PBEsol": [0.0, 0.0, 0.0], "LDA": [0.0, 0.0, 0.0]}, "as_a_film": {"normal_along_a_b_c": [0.71, 0.71, 0.0], "mean_stress_in_the_plane_GPa": {"r²SCAN+rVV10": 0.0, "PBEsol": 0.0, "LDA": 0.0}, "energy_over_the_stress-free_cell_meV_per_formula_unit": {"r²SCAN+rVV10": 0.0, "PBEsol": 0.0, "LDA": 0.0}}, "what_explains_them_in_r²SCAN+rVV10": {"by_element": {"Ti": {"mean_bond_A": 1.95, "shortest_bond_A": 1.883, "coordination": 5.9, "largest_shift_A": 0.1, "mean_PBEsol_born_charge_along_a_b_c_e": [6.06, 6.06, 7.37]}, "Ge": {"mean_bond_A": 1.904, "shortest_bond_A": 1.888, "coordination": 6.0, "largest_shift_A": 0.0, "mean_PBEsol_born_charge_along_a_b_c_e": [4.86, 4.86, 5.39]}, "O": {"largest_shift_A": 0.06, "mean_PBEsol_born_charge_along_a_b_c_e": [-2.95, -2.95, -3.56]}}, "framework's_bonds": {"ideal": 48, "lost": 0, "new": 0}, "valence_edge": {"over_the_mean_potential_at_the_oxygen_cores_eV": 122.85, "elements'_shares": {"O": 0.98}}, "conduction_edge": {"over_the_mean_potential_at_the_oxygen_cores_eV": 125.08, "elements'_shares": {"Ti": 0.91, "O": 0.06}}}, "changes": {"from": "rutile TiO₂ with 1 Ge for Ti in 8 formula units, stress-free", "1000 over the mean static permittivity": {"r²SCAN+rVV10": 0.1, "PBEsol": 0.0, "LDA": 0.0, "methods_agree_on_the_sign": "too close to tell"}, "the gap, in eV": {"r²SCAN+rVV10": 0.0, "PBEsol": 0.0, "LDA": 0.0, "HSE06": 0.0, "dielectric-dependent hybrid": 0.0, "methods_agree_on_the_sign": "too close to tell"}}, "r²SCAN+rVV10_structure": {"cell_A": [[4.572, 4.572, -0.003], [4.557, -4.557, 0.0], [-4.562, -0.005, -5.888]], "fractional_positions": {"Ti": "0.3900 0.8747 0.7495; 0.8600 0.3753 0.7505; 0.2402 0.2500 0.5000; 0.6250 0.1250 0.2500; 0.0098 0.0000 0.0000; 0.7598 0.7492 0.4983; 0.4902 0.5008 0.0017", "Ge": "0.1250 0.6250 0.2500", "O": "0.3757 0.1800 0.7506; 0.3757 0.5706 0.7506; 0.0528 0.7456 0.4911; 0.4385 0.7453 0.4905; 0.1250 0.3243 0.2500; 0.1250 0.9257 0.2500; 0.1972 0.5044 0.0089; 0.8743 0.0700 0.7494; 0.8743 0.6794 0.7494; 0.5536 0.2503 0.5006; 0.9453 0.2515 0.5030; 0.6250 0.4282 0.2500; 0.3047 0.9985 0.9970; 0.6964 0.9997 0.9994; 0.6250 0.8218 0.2500; 0.8115 0.5047 0.0095"}}, "notes_on_the_results": {"doubts": ["The dopants have one of several orientations to the film, the same at every strain. In the stress-free cell, PBEsol's permittivity is 97.4 normal to this plane, and 97.4 to 184 over the planes that are equivalent without dopants or distortions.", "In r²SCAN+rVV10 and the LDA a field of 1 MV/cm seems to switch the cell to another polarisation or form, which may even lie slightly lower, so the permittivity between the fields includes that jump, and may not be reversible."]}, "run_times": ["a search with the learned potential PET-MAD, 2 runs (24 atoms): 116 to 155 s each on 16 vCPUs (AMD EPYC).", "PBEsol relaxation in VASP, 6 runs (24 atoms): 210 to 441 s each on 16 vCPUs (AMD EPYC).", "PBEsol forces on displaced atoms in VASP, 8 runs (24 atoms): 707 to 1,264 s each on 16 vCPUs (AMD EPYC, Intel Xeon).", "r²SCAN+rVV10 relaxation in VASP, 3 runs (24 atoms): 723 to 2,184 s each on 16 vCPUs (AMD EPYC).", "PBEsol permittivity and Born charges by perturbation theory in VASP, 3 runs (24 atoms): 945 to 1,365 s each on 16 vCPUs (AMD EPYC).", "r²SCAN+rVV10 forces on displaced atoms in VASP, 8 runs (24 atoms): 444 to 1,144 s each on 16 vCPUs (AMD EPYC, Intel Xeon).", "r²SCAN+rVV10 forces on a crystal that slides across the grid in VASP, 2 runs (24 atoms): 386 to 430 s each on 16 vCPUs (AMD EPYC).", "r²SCAN+rVV10 relaxation under constant forces in VASP, 4 runs (24 atoms): 1,244 to 1,814 s each on 16 vCPUs (AMD EPYC, Intel Xeon).", "r²SCAN+rVV10 levels on a fine mesh in VASP (24 atoms): 369 s on 16 vCPUs (Intel Xeon).", "PBEsol relaxation under constant forces in VASP (24 atoms): 387 s on 16 vCPUs (AMD EPYC).", "PBEsol levels on a fine mesh in VASP, 3 runs (24 atoms): 167 to 273 s each on 16 vCPUs (AMD EPYC, Intel Xeon).", "LDA relaxation in VASP, 2 runs (24 atoms): 335 to 371 s each on 16 vCPUs (AMD EPYC).", "LDA forces on displaced atoms in VASP, 4 runs (24 atoms): 418 to 784 s each on 16 vCPUs (AMD EPYC).", "LDA permittivity and Born charges by perturbation theory in VASP (24 atoms): 1,169 s on 16 vCPUs (AMD EPYC).", "LDA relaxation under constant forces in VASP (24 atoms): 402 s on 16 vCPUs (Intel Xeon).", "LDA levels on a fine mesh in VASP (24 atoms): 220 s on 16 vCPUs (AMD EPYC).", "HSE06 single point in VASP, 2 runs (24 atoms): 470 to 759 s each on 32 vCPUs (AMD EPYC, Intel Xeon).", "dielectric-dependent hybrid single point in VASP (24 atoms): 708 s on 32 vCPUs (AMD EPYC)."]}